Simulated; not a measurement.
{"formula": "Cu4Sn2S5", "space_group": "R-3m", "property": "band gap", "method": {"name": "HSE06, without phonons or spin–orbit coupling, but for the values that name the coupling", "program": "dft", "known_error": "In our tests HSE06 closed several narrow gaps, of up to 0.3 eV, and an optical one of 0.75 eV. A zero can also be false where the real crystal has a lower symmetry."}, "notes": ["The calculation keeps the crystal's symmetry, so it could miss a gap that needs orbitals or charges to order, or atoms to pair."], "structure": {"cell": {"a": 3.822, "c": 49.237}, "sites": [["Cu", "6c", 0, 0, 0.0903], ["Cu", "6c", 0, 0, 0.1856], ["Sn", "6c", 0, 0, 0.37], ["S", "3a", 0, 0, 0], ["S", "6c", 0, 0, 0.1359], ["S", "6c", 0, 0, 0.26]], "relaxed_in": "r²SCAN", "starting_structure": "a calculated one from the Alexandria database"}, "values": {"band_gap_eV": 0.0, "band_gap_with_spin_orbit_eV": 0.0}, "ground_state": {"method": "r²SCAN", "program": "dft", "energy_above_hull_meV_per_atom": 119, "band_gap_eV": 0.0, "band_gap_with_spin_orbit_eV": 0.0, "magnetic_order": "none"}, "notes_on_the_results": {"notes": ["When HSE06 is made self-consistent with spin–orbit coupling, there is still no gap."]}, "run_times": {"this_property": ["HSE06 single point with band energies (11 atoms, 100 k-points, bands at 7 k-points): 73 s on 16 vCPUs (Intel Xeon).", "HSE06 single point (11 atoms, 100 k-points): 12 s on 16 vCPUs (AMD EPYC).", "r²SCAN+SOC single point with band energies (11 atoms, 169 k-points, with a search for the band edges over many further k-points): 12 s on 16 vCPUs (AMD EPYC).", "HSE06+SOC single point with band energies (11 atoms, 100 k-points, bands at 3 k-points): 4.3 min on 32 vCPUs (Intel Xeon).", "Together these used 2.7 vCPU-hours."]}}